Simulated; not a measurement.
{"molecule": "ZrOBr2", "what": "The cross section and rate for the ionisation of dibromooxozirconium by electrons, with its polarisability, in the gas", "formula": "Br2OZr", "about": "Each species is calculated as one molecule in vacuum, in its lowest form found. Molecules are chosen to fill series, and some have never been made.", "series": ["The ions of MOBr2, in the gas", "The ions of Zr(O)X2, in the gas", "The ions of ZrOBrₙ, in the gas"], "method": {"structure": "The lowest form found of the neutral, a singlet, from starts that the learned potential OrbMol-v2 proposed. It was relaxed in ωB97X-D3(BJ), in PySCF.", "cross_section": "The binary-encounter-Bethe (BEB) model of Kim and Rudd (Phys. Rev. A 50, 3954), a formula with no fitted constant, on the binding and kinetic energies of Hartree–Fock orbitals from PySCF 2.15.1. Those are in def2-TZVP. The level with the largest share (58%) of the orbital that ωB97X-D3(BJ)'s ion lacks is moved to ωB97M-V's vertical ionisation energy, as is any that lies above that, and the others keep Hartree–Fock's energies, which are often too deep. The rates depend strongly on those levels, so they're rougher than the peak. It's the total over all the ions that a collision gives, but leaves out excitation followed by autoionisation. Orbitals of like energies are listed together. Atoms beyond Ne have that basis uncontracted, and SBKJC core potentials, after Huo and Kim (Chem. Phys. Lett. 319, 576). Ionisation from those cores is left out.", "on_G₀W₀'s_levels": "The same sum, on ωB97X-D3(BJ)'s orbitals in that basis, with their binding energies from PySCF's G₀W₀ (density-fitted, by analytic continuation), and with no level moved. Each estimates a band of the photoelectron spectrum, without spin–orbit coupling, though beyond about 20 eV a real band often breaks up into satellites. Levels that DFT puts deeper than 40 eV only keep DFT's energies, and are marked so. A level's make-up is Löwdin's, in the free atoms' orbitals.", "dipole_and_polarisability": "ωB97M-V without its VV10 term, in PySCF, with all electrons in x2c-TZVPPall and diffuse functions. The polarisability is the electronic part alone, from the dipole in small static fields."}, "checks_against_measurements": ["On 1 measured peak cross section of a transition metal's compound, BEB on Hartree–Fock's levels is off by 0.30 Å² (2.0%), but that is too few to judge. BEB on G₀W₀'s levels is off by 9.7%.", "The rates, and the cross sections away from the peak, aren't checked.", "On 23 measured first photoelectron bands of transition metals' compounds (mostly closed shells), G₀W₀ is off by a mean of 0.25 eV (2.6%) and at most 0.7 eV, which passes the limit of 5% that was set beforehand. Their deeper levels aren't checked.", "On 16 measured polarisabilities (of hydrides, halides, three metallocenes and OsO4), ωB97M-V is off by a mean of 0.31 Å³ (3.6%), which passes the limit of 6% that was set beforehand, as do its trends. It had no case like this one, so this counts as unchecked."], "doubts": ["Some of these results are doubtful; see the notes after them."], "vertical_ionisation_energy_eV": {"ωB97M-V": 10.92, "PBE0-D3(BJ)": 10.48, "r²SCAN-D4": 10.24, "B2GP-PLYP-D3(BJ)": 11.34, "CCSD(T)": 10.99}, "Hartree–Fock_orbitals_[binding_eV,kinetic_eV,electrons]": [[11.6, 20.7, 2, "moved to the ionisation energy"], [11.8, 21.4, 2], [11.9, 18.4, 4], [12.4, 25.7, 2], [13.4, 21.3, 2], [13.7, 49.4, 2], [14.1, 59.0, 2], [14.2, 45.0, 2], [27.8, 14.3, 4], [31.9, 79.9, 2], [43.4, 41.1, 4], [44.9, 42.2, 2], [70.8, 27.6, 2], [559.3, 794.6, 2]], "BEB_cross_section_Å²": {"12 eV": 0.186, "15 eV": 2.1, "20 eV": 5.43, "30 eV": 9.31, "50 eV": 12.2, "70 eV": 12.7, "100 eV": 12.2, "200 eV": 9.54, "500 eV": 5.55, "1000 eV": 3.35}, "its_peak": {"eV": 70, "Å²": 12.7}, "BEB_rate_coefficient_for_Maxwellian_electrons_m³_per_s": {"kT = 2 eV": {"value": 2.7e-16, "with_the_methods'_highest_and_lowest_ionisation_energies": [2.5e-16, 3.2e-16]}, "kT = 3 eV": {"value": 2.6e-15, "with_the_methods'_highest_and_lowest_ionisation_energies": [2.5e-15, 2.9e-15]}, "kT = 5 eV": {"value": 1.8e-14, "with_the_methods'_highest_and_lowest_ionisation_energies": [1.8e-14, 1.9e-14]}, "kT = 10 eV": {"value": 9.4e-14, "with_the_methods'_highest_and_lowest_ionisation_energies": [9.2e-14, 9.7e-14]}}, "on_G₀W₀'s_levels": {"G₀W₀_levels_[binding_eV,kinetic_eV,electrons,make-up]": [[10.9, 23.8, 2, "87% Br 4p"], [11.0, 26.4, 2, "83% Br 4p"], [11.3, 18.8, 2, "93% Br 4p"], [11.5, 22.9, 4, "82% Br 4p"], [12.5, 31.8, 2, "59% Br 4p, 24% O 2p"], [12.6, 48.0, 4, "54% O 2p, 22% Zr 4d"], [12.9, 42.6, 2, "49% O 2p, 27% Zr 4d"], [23.6, 14.8, 4, "92% Br 4s"], [26.7, 82.0, 2, "76% O 2s"], [38.8, 41.0, 6, "94% Zr 4p"], [62.4, 27.7, 2, "97% Zr 4s", "DFT's"], [523.0, 793.9, 2, "100% O 1s", "DFT's"]], "BEB_cross_section_Å²": {"12 eV": 0.467, "15 eV": 2.9, "20 eV": 6.44, "30 eV": 10.7, "50 eV": 13.7, "70 eV": 14.2, "100 eV": 13.6, "200 eV": 10.6, "500 eV": 6.13, "1000 eV": 3.69}, "its_peak": {"eV": 68, "Å²": 14.2}, "BEB_rate_coefficient_for_Maxwellian_electrons_m³_per_s": {"kT = 2 eV": 3.8e-16, "kT = 3 eV": 3.4e-15, "kT = 5 eV": 2.2e-14, "kT = 10 eV": 1.1e-13}, "agreement": "Its first level, at 10.93 eV, is within 1% of ωB97M-V's vertical ionisation energy without its spin–orbit shift. Its peak is 12% above that on Hartree–Fock's levels, and its rate at kT = 3 eV is 30% above theirs."}, "in_ωB97M-V": {"dipole_moment_D": 1.93, "mean_polarisability_Å³": 12.4}, "atoms_in_ωB97X-D3(BJ)_Å": "Zr 0.000 0.000 0.000; O -0.535 0.095 -1.629; Br 1.674 1.763 0.664; Br -1.485 -1.352 1.524", "notes_on_the_results": {"doubts": ["In B2GP-PLYP-D3(BJ), ZrOBr2⁺ at the neutral's structure slid away from the electronic state that it started in."]}, "run_times": ["ωB97X-D3(BJ) relaxations of a neutral species, with its vibrations, and its single points in four functionals and with spin–orbit coupling, and its ions at that structure, its Hartree–Fock orbitals and its dipole in small fields, in PySCF (4 atoms): 858 s on 4 vCPUs (AMD EPYC).", "ωB97X-D3(BJ) single points of a neutral and its cation, with the neutral's Hartree–Fock orbitals and G0W0 levels, in PySCF (4 atoms): 117 s on 4 vCPUs (Intel Xeon)."]}